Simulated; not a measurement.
{"formula": "MgCdTe2", "space_group": "Pmc2_1", "property": "point defect", "of": {"defect": "Cd on Te's site", "site_is_one_of": [["Te", "2a", 0, 0.1639, 0.6283], ["Te", "2b", 0.5, 0.3293, 0.1211]]}, "method": {"name": "DD-RSH-CAM supercell at one k-point, with the atoms held where r²SCAN+rVV10 left them after a search in PBEsol, and corrected for its size", "program": "VASP 6.6.1, with our DFT code for the band gap and the permittivities, and pydefect 0.10.1 for the correction", "known_error": "This sort of defect wasn't checked systematically, but donors' levels deeper than 0.1 eV were 0.4 eV from measured ones on average, and anion vacancies' 0.2 eV."}, "notes": ["Charges from +2 to −4 were calculated, in a supercell of 48 atoms whose images lie 10.9 Å apart. There, at one mean-value k-point, away from Γ, VASP relaxed 20 defect structures with PBEsol, and then, with r²SCAN+rVV10, the best at each charge that the defect held. A relaxation stops, often at its first step in the second functional, once it is predicted to gain under 4 meV more in the first or 8 meV in the second, and that gain is counted. One that runs out of steps may have up to 50 meV left. The size correction (after Kumagai and Oba) uses a static permittivity of 8.3 to 8.8 by axis.", "VASP then ran DD-RSH-CAM on six of the defect's structures and on the perfect cell, with the atoms held. Those are the states that were stable in r²SCAN or might become so, and the hybrid hasn't tested any other charge. The valence-band top is the perfect cell's highest level, moved by r²SCAN's step from its k-point to the true top, and the gap of 3.0 eV is DD-RSH-CAM's by our DFT code. These values leave out spin–orbit coupling, which narrows the ground state's gap by 0.25 eV. DD-RSH-CAM's share of exact exchange falls from 100% at short range to 17% at long range, which is the inverse of the crystal's electronic permittivity, and is half way between at 0.4 Å.", "Only the nearest neighbours are listed, so longer bonds may be left out.", "The remaining notes are on the crystal's structure and ground state.", "The gap in r²SCAN+rVV10 is typically 20 to 30% too narrow, by our tests.", "With spin–orbit coupling a gap in r²SCAN+rVV10 is usually too narrow, so it needn't be nearer the real one than the gap without."], "caution": "Some of these results are doubtful; see the notes after them.", "values": {"host_band_gap_eV": 2.96, "stable_charges": [2, 1, 0, -1, -2], "transition_levels": [{"charges": "+2/+1", "above_valence_band_eV": 1.61, "below_conduction_band_eV": 1.35}, {"charges": "+1/0", "above_valence_band_eV": 1.75, "below_conduction_band_eV": 1.21}, {"charges": "0/-1", "above_valence_band_eV": 2.33, "below_conduction_band_eV": 0.63}, {"charges": "-1/-2", "above_valence_band_eV": 2.91, "below_conduction_band_eV": 0.05}]}, "structure": {"cell": {"a": 4.588, "b": 7.908, "c": 7.498}, "sites": [["Mg", "2a", 0, 0.1665, 0], ["Cd", "2b", 0.5, 0.3332, 0.4986], ["Te", "2a", 0, 0.1639, 0.6283], ["Te", "2b", 0.5, 0.3293, 0.1211]], "relaxed_in": "r²SCAN+rVV10", "starting_structure": "a calculated one from the Alexandria database"}, "ground_state": {"method": "r²SCAN+rVV10", "program": "our DFT code", "energy_above_hull_meV_per_atom": 4, "magnetic_order": "none"}, "notes_on_the_results": {"notes": ["As the Fermi level rises through the gap, the defect's charge goes from +2 to +1, then 0, then −1, then −2. (+2/+1) lies 1.61 eV above the valence-band top and 1.35 eV below the conduction-band bottom. (+1/0) lies 1.75 eV above the valence-band top and 1.21 eV below the conduction-band bottom. (0/−1) lies 2.33 eV above the valence-band top and 0.63 eV below the conduction-band bottom. (−1/−2) lies 2.91 eV above the valence-band top and 0.05 eV below the conduction-band bottom.", "Counting from the valence-band top, the study from r²SCAN+rVV10's energies, in HSE06's gap of 2.4 eV, has (+2/+1) at 1.12 eV; (+1/0) at 1.26 eV; (0/−1) at 2.00 eV. That puts (+2/+1) 1.29 eV, (+1/0) 1.15 eV and (0/−1) 0.41 eV below HSE06's conduction-band bottom.", "At a charge of −2, it has 2 Mg at 2.65 to 2.90 Å and 2 Cd at 2.67 to 2.87 Å, where Te had 2 Mg at 2.79 Å and 2 Cd at 2.83 Å, and lies 0.9 Å off the site, and one Cd atom has moved 1.3 Å towards the defect's site. At a charge of −1, with one unpaired electron and 57% of the atoms' spin on two Cd and one Mg, it has 2 Cd at 2.73 to 2.83 Å and 2 Mg at 2.78 to 2.98 Å, where Te had 2 Mg at 2.79 Å and 2 Cd at 2.83 Å, and lies 0.4 Å off the site, and one Cd atom has moved 1.4 Å off its site. At a charge of 0, it has 2 Cd at 2.72 Å and 2 Mg at 2.97 to 3.01 Å, where Te had 2 Mg at 2.79 Å and 2 Cd at 2.83 Å, and one Cd atom has moved 1.6 Å off its site. At a charge of +1, with one unpaired electron and 75% of the atoms' spin on three Cd and two Te, it has 2 Cd at 2.79 Å and 1 Mg at 3.28 Å, where Te had 2 Mg at 2.79 Å and 2 Cd at 2.83 Å (of which 1 Mg is now 3.59 Å away), and lies 0.3 Å off the site. At a charge of +2, it has 1 Cd at 3.04 Å, 2 Mg at 3.12 to 3.19 Å and 2 Te at 3.47 to 3.57 Å, where Te had 2 Mg at 2.79 Å and 2 Cd at 2.83 Å (of which 1 Cd is now 4.93 Å away), and lies 1.4 Å off the site.", "It didn't settle on every site, so a lower one may have been missed. That near the conduction-band bottom, and at so high a charge, (−1/−2) may not lie in the gap at all, given the error of the correction for the cell's size.", "The charge +1 is stable by only 0.07 eV, which is within this method's error, so it may not be stable at all.", "Another form of this crystal is 1 meV per atom lower, so this one may be unstable to a distortion that this supercell can't hold."]}, "run_times": {"this_property": ["Our DFT code, r²SCAN DFPT permittivity and Born charges with their ground state (8 atoms, 54 k-points, 128-point k-mesh for the density and further k-points of its own for the field's response): 57 s on 16 vCPUs (AMD EPYC).", "Our DFT code, RPA@r²SCAN dielectric matrix at one q-point with its ground state (8 atoms, 2 k-points, 1,135 empty bands, 150 eV screening cutoff): 22 s on 16 vCPUs (AMD EPYC).", "Our DFT code, DD-RSH-CAM single point (8 atoms, 45 k-points): 72 s on 16 vCPUs (AMD EPYC).", "Our DFT code, DD-RSH-CAM's screened stand-in single point with band energies (8 atoms, 45 k-points, bands at 2 k-points): 88 s on 16 vCPUs (AMD EPYC).", "Our DFT code, r²SCAN single point, 2 runs (8 atoms): 8 s (45 k-points) and 16 s (144 k-points) on 4 vCPUs (AMD EPYC).", "Our DFT code, r²SCAN single point with band energies, 3 runs (8 atoms): from 9 s (45 k-points, bands at 4 k-points) to 16 s (45 k-points, bands at 48 k-points) on 4 vCPUs (AMD EPYC), summing to 37 s.", "Our DFT code, HSE06 single point with band energies (8 atoms, 45 k-points, bands at 2 k-points): 67 s on 16 vCPUs (AMD EPYC).", "Our DFT code, r²SCAN DFPT Γ-point phonons, permittivity and Born charges with their ground state (8 atoms, 54 k-points, 128-point k-mesh for the density and further k-points of its own for the field's response): 78 s on 16 vCPUs (AMD EPYC).", "pydefect, finite-size charge corrections, 28 runs: 2 to 3 s each on 4 vCPUs, summing to 58 s.", "Its runs, timed or not, include those on the perfect crystal, and the semilocal search for the defect's structures."]}}